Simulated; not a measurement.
{"material": "NbZn₃ on GaN(000-1)", "family": "contacts to nitride semiconductors", "design": {"semiconductor": "GaN", "face": "(000-1)", "contact": "NbZn3"}, "name": "NbZn₃ on GaN(000-1)", "semiconductor": "GaN", "semiconductor_face": "(000-1)", "contact": "NbZn3", "contact_structure": "relaxed from COD 2310977", "contact_space_group": "Pm-3m", "spin": "none, so any magnetic order is left out", "terminating_element": null, "segregated_element": null, "method": "Periodic cells of alternating semiconductor and contact, each with two interfaces and its own orientation of the contact, which takes the strain. The learned potential PET-MAD chose each cell's endings and arrangement. Our DFT code then relaxed all but the semiconductor's middle in r²SCAN (PAW, 480 eV). A barrier joins r²SCAN's Fermi level to the bulk's HSE06 band edges through the electrostatic potential in that middle, with spin–orbit coupling in the valence edge. It is the named face's, and the interface energy is the mean of that face's and the opposite one's. The interface energy is against the bulk semiconductor and the strained contact, whose strain energy is the learned potential's, at the chemical potentials given, which are in the middle of any range that is left free, and against the pure element for any added atoms. That with no reservoir has each cell at the potentials that favour it least, of those that the two crystals allow. A relaxation has settled once its forces are under 0.12 eV/Å and the next step promises under 0.03 eV, or once they are under 0.35 eV/Å and two steps have gained under 0.03 eV.", "check_against_measurements": {"summary": "This method failed its comparison with measurements on such contacts. Against published electron barriers of 13 contacts on GaN and AlN, it was 1.16 eV off (root mean square), though studies of n-type and p-type layers differ by more than that among themselves. Within one study, the difference between two contacts was 1.00 eV off, which is worse than the 0.42 eV of predicting none. AlGaN₂, BN, most compounds and interface energies are unchecked. That comparison came before the search was made to favour stoichiometric faces, and a rerun of most of its cases was still worse than predicting none. The calculated gaps of GaN and AlN are 3.15 and 5.61 eV, against a measured 3.43 (Liu et al., MRS Proceedings) and 6.02 (Physical Review B 82, 075208, 2010). So these values are this method's, and aren't known to be a real contact's.", "properties": {}}, "notes": ["with one cell, the barrier is that of the arrangement found, and another search could give a different one", "on this polar face the barrier is rough, as the potential's slope in the semiconductor's middle is followed in a straight line to the face", "every interface is clean and at 0 K; the search lets the outer 3 to 4 Å of each crystal mix, which for a reactive metal can take up most or all of the contact, as that may be only 11 Å thick", "the search is short and can miss the lowest arrangement, and the barriers have no image lowering or band bending", "the k-mesh is shifted to leave out the zone's centre, so states at a band's very edge aren't sampled; a negative barrier means that the Fermi level lies in the band, and its size is rough", "VASP supplied the band edges' small steps from the k-mesh to the true extrema, and the spin–orbit shift", "in choosing the cells, any more or less N than a stoichiometric face has was priced at whichever end of the semiconductor's range of chemical potentials favours it least", "the search could add or remove outer atoms, so the element that meets the contact needn't be the one that usually ends this face"], "electron_barrier_eV": 1.77, "hole_barrier_eV": 1.38, "hse06_band_gap_eV": 3.15, "interface_energy_J_per_m2": 1.11, "interface_energy_with_no_reservoir_J_per_m2": 1.24, "values_are": "means over the cells", "cells_without_a_result": 0, "barrier_standard_error_eV": 0.27, "barrier_standard_error_is": "from the 0.27 eV by which such a contact's cells usually scatter", "chemical_potentials_against_the_elements_eV": {"Ga": -0.65, "N": -0.65, "Nb": -0.41, "Zn": -0.14}, "cells": [{"contact_face": "(111)", "contact_strains_percent": [0.1, 0.1], "area_angstrom2": 26.4, "formula": "Ga24N24Nb5Zn18", "electron_barrier_eV": 1.77, "hole_barrier_eV": 1.38, "interface_energy_J_per_m2": 1.11, "rough_electron_barrier_at_the_opposite_face_eV": 1.13, "k_mesh": [6, 6, 1], "largest_force_eV_per_angstrom": 0.099, "relaxation_settled": true, "thickest_mixed_layer_angstrom": 0.0, "contact_atoms": 23, "contact_atoms_over_3.6_angstrom_from_the_semiconductors": 16, "structure_from_the_learned_potential": {"lattice_angstrom": [[4.783, 2.761, 0.0], [-4.783, 2.761, 0.0], [-3.192, 0.018, 34.213]], "species": ["Nb", "Zn", "Zn", "Zn", "Zn", "Zn", "Zn", "Nb", "N", "Ga", "Ga", "Ga", "N", "N", "Ga", "Ga", "Ga", "N", "N", "N", "Ga", "Ga", "Ga", "N", "N", "N", "Ga", "Ga", "Ga", "N", "N", "N", "Ga", "Ga", "Ga", "N", "N", "N", "Ga", "Ga", "Ga", "N", "N", "N", "Ga", "Ga", "Ga", "N", "N", "N", "Ga", "Ga", "Ga", "N", "N", "N", "Zn", "Zn", "Zn", "Zn", "Zn", "Zn", "Nb", "Zn", "Zn", "Nb", "Zn", "Zn", "Zn", "Nb", "Zn"], "cartesian_positions_angstrom": [[4.792, 2.755, -12.748], [-2.38, 4.147, -12.689], [0.024, 2.749, -12.688], [-2.391, 1.368, -12.688], [-0.764, 4.135, -10.505], [-0.805, 1.354, -10.504], [-3.183, 2.778, -10.505], [1.602, 2.756, -10.381], [1.594, 2.759, -7.544], [-0.03, 3.683, -8.13], [-1.575, 0.942, -8.128], [-3.18, 3.65, -8.129], [4.782, 2.758, -7.447], [-1.596, 2.76, -7.421], [-1.593, 2.76, -5.492], [0.001, -0.001, -5.501], [1.595, 2.761, -5.519], [-3.19, 3.688, -4.879], [3.183, 3.674, -4.879], [0.008, 3.678, -4.879], [-3.188, 3.682, -2.917], [3.188, 3.682, -2.917], [0.0, 3.682, -2.917], [-1.594, 2.761, -2.277], [0.0, 0.0, -2.277], [1.594, 2.761, -2.277], [-1.594, 2.761, -0.32], [0.0, 0.0, -0.32], [1.594, 2.761, -0.32], [-3.188, 3.682, 0.32], [3.188, 3.682, 0.32], [0.0, 3.682, 0.32], [-3.188, 3.682, 2.277], [3.188, 3.682, 2.277], [0.0, 3.682, 2.277], [-1.594, 2.761, 2.917], [0.0, 0.0, 2.917], [1.594, 2.761, 2.917], [-1.594, 2.764, 4.866], [0.001, 0.003, 4.867], [1.595, 2.764, 4.87], [-3.188, 3.682, 5.508], [3.19, 3.685, 5.508], [-0.002, 3.684, 5.508], [-3.187, 3.678, 7.458], [-1.588, 0.928, 7.458], [-0.006, 3.688, 7.458], [1.594, 2.765, 8.078], [-0.0, 0.004, 8.107], [-1.594, 2.765, 8.112], [1.595, 2.767, 10.007], [0.001, 0.006, 10.062], [-1.593, 2.768, 10.072], [0.002, 3.69, 10.681], [3.19, 3.685, 10.68], [1.592, 0.926, 10.68], [2.931, 3.511, 12.59], [1.568, 1.237, 12.59], [0.285, 3.554, 12.592], [-0.769, 1.4, 14.75], [-3.182, 2.738, 14.749], [-0.817, 4.162, 14.75], [1.598, 2.767, 14.78], [3.215, 2.766, 17.025], [0.797, 4.16, 17.026], [-1.59, 2.768, 17.007], [0.796, 1.376, 17.028], [0.003, 2.766, 19.251], [-2.379, 4.142, 19.253], [-4.777, 2.768, 19.289], [-2.381, 1.399, 19.255]]}, "structure_relaxed_in_r2scan": {"lattice_angstrom": [[4.783, 2.761, 0.0], [-4.783, 2.761, 0.0], [-3.182, 0.014, 34.22]], "species": ["Nb", "Zn", "Zn", "Zn", "Zn", "Zn", "Zn", "Nb", "N", "Ga", "Ga", "Ga", "N", "N", "Ga", "Ga", "Ga", "N", "N", "N", "Ga", "Ga", "Ga", "N", "N", "N", "Ga", "Ga", "Ga", "N", "N", "N", "Ga", "Ga", "Ga", "N", "N", "N", "Ga", "Ga", "Ga", "N", "N", "N", "Ga", "Ga", "Ga", "N", "N", "N", "Ga", "Ga", "Ga", "N", "N", "N", "Zn", "Zn", "Zn", "Zn", "Zn", "Zn", "Nb", "Zn", "Zn", "Nb", "Zn", "Zn", "Zn", "Nb", "Zn"], "cartesian_positions_angstrom": [[4.789, 2.754, -12.75], [-2.392, 4.142, -12.679], [0.001, 2.76, -12.67], [-2.385, 1.368, -12.678], [-0.768, 4.129, -10.496], [-0.817, 1.359, -10.5], [-3.18, 2.79, -10.501], [1.597, 2.76, -10.358], [1.597, 2.76, -7.538], [-0.03, 3.686, -8.14], [-1.57, 0.942, -8.143], [-3.174, 3.65, -8.141], [4.786, 2.759, -7.442], [-1.592, 2.759, -7.415], [-1.593, 2.76, -5.495], [0.002, -0.001, -5.509], [1.596, 2.76, -5.524], [-3.19, 3.69, -4.871], [3.183, 3.674, -4.872], [0.01, 3.678, -4.871], [-3.188, 3.682, -2.917], [3.188, 3.682, -2.917], [0.0, 3.682, -2.917], [-1.594, 2.761, -2.277], [0.0, 0.0, -2.277], [1.594, 2.761, -2.277], [-1.594, 2.761, -0.32], [0.0, 0.0, -0.32], [1.594, 2.761, -0.32], [-3.188, 3.682, 0.32], [3.188, 3.682, 0.32], [0.0, 3.682, 0.32], [-3.188, 3.682, 2.277], [3.188, 3.682, 2.277], [0.0, 3.682, 2.277], [-1.594, 2.761, 2.917], [0.0, 0.0, 2.917], [1.594, 2.761, 2.917], [-1.594, 2.763, 4.873], [0.0, 0.002, 4.874], [1.594, 2.763, 4.877], [-3.188, 3.682, 5.504], [3.189, 3.685, 5.504], [-0.002, 3.684, 5.504], [-3.186, 3.677, 7.463], [-1.588, 0.929, 7.463], [-0.008, 3.687, 7.463], [1.594, 2.764, 8.071], [0.0, 0.003, 8.096], [-1.594, 2.764, 8.108], [1.595, 2.766, 10.012], [0.0, 0.004, 10.063], [-1.594, 2.766, 10.085], [0.005, 3.69, 10.677], [3.19, 3.68, 10.677], [1.589, 0.927, 10.678], [2.945, 3.483, 12.59], [1.539, 1.241, 12.59], [0.298, 3.582, 12.591], [-0.766, 1.406, 14.727], [-3.195, 2.735, 14.735], [-0.822, 4.168, 14.732], [1.594, 2.768, 14.785], [3.205, 2.77, 17.022], [0.797, 4.157, 17.022], [-1.588, 2.77, 17.012], [0.798, 1.379, 17.024], [0.008, 2.769, 19.255], [-2.376, 4.136, 19.263], [-4.771, 2.766, 19.284], [-2.377, 1.393, 19.26]]}}], "notes_on_the_results": {"notes": ["the search could add or remove atoms at the chemical potentials given, as if from a reservoir, and the interface energy includes what that gained; had the two crystals been their only source, with pure elements left over, the same cells would give 1.24 J/m², or less if those elements reacted in turn"]}, "run_times": ["structure search with the learned potential PET-MAD, 2 runs (71 to 129 atoms): 378 to 546 s each on 16 vCPUs (AMD EPYC, Intel Xeon).", "r²SCAN relaxation in our DFT code (71 atoms): 92 s on 16 vCPUs (Intel Xeon).", "r²SCAN single point in our DFT code (71 atoms): 342 s on 16 vCPUs (Intel Xeon)."]}